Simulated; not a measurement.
{"formula": "La2Pt6BSb", "space_group": "Cm", "property": "orbital make-up of the electronic states", "method": {"name": "r²SCAN, with Löwdin's projections of the states", "program": "our DFT code", "known_error": "In our tests on 61 crystals, our DFT code and VASP agreed within 0.05 eV on a centre and 1 point on a share nine times in ten, but another choice of orbitals often changes a share by 10 to 60% of itself, and typically moves a centre by 0.1 eV, or by 0.3 for an early metal's d and 0.7 for a metal's p."}, "notes": ["Our DFT code projects the states on free atoms' orbitals, made orthogonal by Löwdin's method, and our own script averages over energy, so counts and shares are approximate.", "A shell's centre is the mean energy of the middle 80% of its filled states, over all its element's atoms, and its marks are the means around their 10% and 90% points. Its count includes its share of the bonds, so a formally empty shell has one too.", "Energies are from the Fermi level, and states are counted down to −12 eV, or −17 for La 5d, B 2p, Sb 5s and Sb 5p. A shell may have gaps between its marks, so its centre is a mean and needn't be a level. Weight in a distant band can pull a mark far out, and the centre too.", "Densities of states are of both spins, and are converged to about 5%, except beside narrow peaks and in dips. Those at the Fermi level are averaged over about 0.1 eV, so beside a steep edge they take in its tail.", "The rest of the states lies in shells that aren't named, such as most elements' outer s, or in no orbital, as between the atoms. Most metals' empty p shells aren't projected on, so their neighbours' counts and shares take in part of that weight.", "The d shell of La is wide enough to take in part of the neighbours' states, so its weight in the filled states and at the Fermi level can be too high.", "The f shell of La is empty in the free atom, so its count is mixed in from other states, and its weight in the filled states and at the Fermi level depends much on the projection.", "These states are calculated without spin–orbit coupling, which would split Pt 5d and Sb 5p."], "values": {"filled_shells": {"La 5d": {"electrons_per_atom": 1.9, "centre_eV": -3.2, "lower_mark_eV": -6.2, "upper_mark_eV": -0.6}, "La 4f": {"electrons_per_atom": 0.2, "centre_eV": -2.44, "lower_mark_eV": -4.8, "upper_mark_eV": -0.4}, "Pt 5d": {"electrons_per_atom": 9.0, "centre_eV": -3.41, "lower_mark_eV": -5.6, "upper_mark_eV": -1.6}, "B 2p": {"electrons_per_atom": 2.6, "centre_eV": -4.66, "lower_mark_eV": -7.1, "upper_mark_eV": -0.7}, "Sb 5s": {"electrons_per_atom": 1.5, "centre_eV": -10.75, "lower_mark_eV": -11.6, "upper_mark_eV": -5.3}, "Sb 5p": {"electrons_per_atom": 3.3, "centre_eV": -4.46, "lower_mark_eV": -6.9, "upper_mark_eV": -1.1}}, "states_at_the_fermi_level_per_eV_per_atom": 0.4, "mean_states_per_eV_per_atom_in_ranges_from_the_fermi_level": {"−1.5 to 0 eV": 0.51, "−0.3 to 0 eV": 0.39, "0 to 0.3 eV": 0.42, "0 to 1.5 eV": 0.43}, "shares_at_the_fermi_level_percent": {"Pt 5d": 35, "La 5d": 21, "Sb 5p": 9, "B 2p": 8, "La 4f": 3, "Sb 5s": 1, "the rest": 23}, "states_at_the_fermi_level_per_eV_per_atom_of_its_element": {"La 5d": 0.43, "La 4f": 0.06, "Pt 5d": 0.23, "B 2p": 0.33, "Sb 5s": 0.032, "Sb 5p": 0.38}}, "structure": {"cell": {"a": 12.05, "b": 5.68, "c": 7.189, "beta": 126.6}, "sites": [["La", "2a", 0, 0, 0], ["La", "2a", 0.4475, 0, 0.5176], ["Pt", "2a", 0.0141, 0, 0.5855], ["Pt", "2a", 0.4837, 0, 0.1261], ["Pt", "4b", 0.1981, 0.2507, 0.525], ["Pt", "4b", 0.2327, 0.2557, 0.9462], ["B", "2a", 0.2935, 0, 0.7956], ["Sb", "2a", 0.7499, 0, 0.2708]], "relaxed_in": "r²SCAN", "starting_structure": "a calculated one from the Alexandria database"}, "ground_state": {"method": "r²SCAN", "program": "our DFT code", "energy_above_hull_meV_per_atom": 70, "magnetic_order": "none"}, "notes_on_the_results": {"notes": ["Within 1.5 eV of the Fermi level the density of states, per eV and atom and averaged over about 0.1 eV, is highest (0.91) at the lower end of that range. Within 1.5 eV of the Fermi level it is lowest (0.32) at +0.45 eV."]}, "run_times": {"this_property": ["Our DFT code, r²SCAN single point with density of states (10 atoms, 8×8×8 k-mesh, 15×15×15 k-mesh for the density of states): 3.3 min on 16 vCPUs (Intel Xeon)."]}}